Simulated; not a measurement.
{"material": "amorphous Sb₁₁Te₅₀Se₃₉", "nominal_atomic_percent": {"Sb": 11.0, "Se": 39.0, "Te": 50.0}, "how_its_cells_were_made": "A learned potential (a NEP) cooled 6 melts of about 100 atoms (starting temperature 1200 K) at 0.7 K/ps, under 0.3 GPa, and another, PET-MAD, annealed them. VASP, in r²SCAN+rVV10 without spin, then relaxed each glass's atoms and volume at 0 K. The melts were cooled under a load, which was chosen to bring six trial glasses near their measured densities. So fast a quench leaves more disorder than a real glass has, and the composition may really crystallise or unmix.", "cell": "Number 2 of 6. One cell's values scatter about the glass's.", "atoms_in_the_cell": {"Sb": 12, "Se": 39, "Te": 50}, "structure": {"method": "A learned potential's quench, last relaxed in r²SCAN+rVV10 by our DFT code.", "cubic_cell_side_angstrom": 14.926, "positions_angstrom": {"Sb": [[14.35, 8.49, 3.04], [0.39, 0.37, 2.5], [1.51, 13.98, 14.01], [14.09, 4.47, 9.72], [8.92, 6.59, 0.25], [11.51, 10.04, 4.96], [1.65, 7.19, 0.19], [8.64, 6.87, 4.2], [14.37, 7.21, 7.04], [11.88, 1.8, 5.41], [11.7, 5.3, 2.56], [14.67, 7.39, 12.05]], "Se": [[0.8, 6.54, 9.76], [0.55, 12.32, 0.87], [1.23, 12.88, 8.61], [7.09, 6.33, 2.16], [10.58, 4.31, 0.43], [12.87, 10.55, 2.68], [6.67, 5.8, 5.73], [1.63, 2.49, 3.69], [1.18, 9.66, 4.55], [12.7, 7.44, 4.89], [2.56, 3.08, 7.72], [8.92, 1.34, 8.04], [6.15, 14.51, 10.44], [0.91, 13.7, 4.49], [2.64, 0.14, 1.19], [11.73, 2.28, 10.5], [12.5, 5.65, 7.97], [9.78, 4.55, 4.26], [4.84, 12.36, 14.77], [7.18, 7.75, 9.23], [9.24, 5.07, 9.01], [3.67, 11.6, 5.87], [11.98, 13.75, 1.26], [9.66, 1.13, 2.84], [13.03, 2.67, 3.27], [13.84, 2.15, 7.2], [9.7, 1.28, 13.86], [10.67, 12.47, 11.14], [14.15, 6.08, 0.34], [10.57, 7.71, 1.93], [2.57, 5.64, 13.26], [12.96, 5.17, 11.96], [13.6, 10.88, 6.22], [14.46, 0.66, 13.85], [0.3, 5.34, 5.28], [5.27, 10.73, 11.09], [4.95, 3.62, 3.13], [12.61, 8.89, 11.49], [2.72, 6.1, 2.28]], "Te": [[3.44, 13.0, 3.73], [8.99, 10.95, 8.29], [6.85, 13.63, 6.98], [5.22, 2.28, 13.29], [10.73, 6.95, 11.73], [13.91, 10.89, 14.26], [5.09, 7.87, 5.54], [1.84, 9.74, 11.39], [10.6, 8.68, 7.78], [12.76, 14.08, 5.09], [2.69, 4.94, 5.9], [3.87, 13.29, 7.77], [3.24, 9.2, 3.08], [4.06, 14.2, 12.03], [10.22, 10.49, 14.05], [8.12, 14.34, 14.34], [6.19, 0.77, 0.93], [14.72, 11.95, 11.86], [13.06, 9.77, 8.56], [6.33, 12.27, 2.85], [10.87, 12.99, 8.61], [3.9, 3.39, 10.88], [6.11, 6.43, 11.41], [1.36, 10.36, 8.7], [7.27, 12.3, 11.13], [12.57, 13.98, 12.23], [2.58, 0.95, 10.37], [4.34, 1.23, 4.18], [7.68, 3.63, 7.62], [3.5, 7.13, 7.66], [13.21, 0.3, 9.74], [14.7, 3.59, 0.16], [9.36, 1.31, 10.51], [7.76, 2.75, 2.38], [5.43, 9.52, 8.8], [9.86, 12.71, 2.04], [7.37, 11.42, 5.32], [4.71, 8.22, 14.12], [7.58, 9.44, 14.61], [7.06, 0.64, 4.94], [6.69, 9.49, 2.5], [8.93, 9.3, 11.89], [3.32, 10.42, 0.08], [10.25, 12.89, 4.97], [1.36, 3.37, 12.68], [2.73, 3.59, 1.52], [11.48, 1.51, 1.04], [6.23, 4.78, 13.98], [8.3, 4.73, 11.45], [1.23, 1.18, 6.48]]}}, "density": {"method": "The volume that VASP's r²SCAN+rVV10 gave after the learned potential's quench.", "known_error": "It was about 4% under the measured density in 32 chalcogenide glasses and films.", "g_per_cm3": 5.45}, "thermal_conductivity": {"method": "Calculated by the harmonic theory of Allen and Feldman, in r²SCAN+rVV10 without spin, by our plane-wave PAW DFT code. That relaxed the cell's atoms again at its volume, to 0.003 eV/Å, and found its force constants by perturbation theory, at 300 eV and Γ. They were interpolated to 4×4×4 wavevectors. The long-ranged forces of the Born charges are left out in this cell, where the filled and empty levels at that k-point, which may be a defect's, lie within 0.5 eV, and the levels there are smeared by 0.05 eV. A mode's diffusivity sums its couplings to the others by the heat flux, and we gave that sum's delta function a Gaussian's standard deviation of 0.28 meV, which is four spacings of the lower half of the modes. The modes have Bose–Einstein statistics, and the structure is frozen at every temperature. Anharmonicity, the long free paths of sound waves, any electrons' heat and a film's interfaces are left out.", "known_error": "It usually reads low, and it failed its check on changes. For about 35 chalcogenide glasses and films at room temperature, it gave a median of about 0.75 of the measured value, and 0.6 to 1.15 for eight in ten. Most bulk selenides read about 0.7, as did Ge₂Sb₂Te₅, the best-measured film, while one laboratory's films and two Te-rich glasses mostly read high. It followed the changes among bulk Ge–Ga–Se glasses, but among like tellurides it did worse than assuming none. Other temperatures are unchecked, and many such glasses soften or crystallise below 600 K.", "at_300_k_w_per_m_k": 0.142, "along_x_y_and_z_at_300_k_w_per_m_k": [0.15, 0.149, 0.128], "by_temperature_w_per_m_k": {"100 K": 0.134, "150 K": 0.139, "200 K": 0.141, "250 K": 0.142, "300 K": 0.142, "400 K": 0.143, "500 K": 0.143, "600 K": 0.143}}, "run_times": ["r²SCAN+rVV10 relaxation, perturbation theory and Allen–Feldman sums in our DFT code (101 atoms): 3,069 s on 16 vCPUs (AMD EPYC)."]}